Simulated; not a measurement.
{"formula": "CuSeO3·2H2O", "space_group": "P2_12_12_1", "property": "electronic permittivity and Born charges", "method": {"name": "HSE06 perturbation theory, with the ions held, on the structure from r²SCAN, in its magnetic order", "program": "dft", "known_error": "In our tests of HSE06 on 15 magnetic insulators, beside four in which it gave no value or didn't finish, the electronic permittivity was typically 6% from the measured one, and no crystal's mean error was much over 10%, except in two compounds of Eu, whose values were 20 and 51% too high, but no tested crystal was molecular or hydrogen-bonded."}, "notes": ["The indices and the reflectance, at normal incidence, hold well below the gap and above the vibrations, and the polarisability is by Clausius and Mossotti's relation. A single permittivity is a mean over directions, and the single index and the reflectance follow from the mean electronic permittivity. The principal indices are listed lowest first, and the birefringence is their spread.", "Tensors have x along a and y in the plane of a and b, and a Born tensor is that of the atom at its site's listed position, with a row for each direction of the field. An element's sites are numbered in the structure's order.", "The structure's stability wasn't tested in HSE06.", "The remaining notes are on the crystal's structure and ground state.", "r²SCAN can choose the wrong magnetic order, or give one to a crystal that really has none."], "caution": "The crystal's structure or ground state is in some doubt; see the notes after the results.", "structure": {"cell": {"a": 6.604, "b": 7.367, "c": 9.175}, "sites": [["Cu", "4a", 0.2275, 0.0381, 0.0971], ["H", "4a", 0.0103, 0.449, 0.1576], ["H", "4a", 0.0691, 0.6476, 0.1809], ["H", "4a", 0.121, 0.3158, 0.9439], ["H", "4a", 0.1904, 0.624, 0.541], ["Se", "4a", 0.0223, 0.7911, 0.8597], ["O", "4a", 0.0018, 0.9793, 0.9685], ["O", "4a", 0.019, 0.8915, 0.6903], ["O", "4a", 0.0463, 0.064, 0.3102], ["O", "4a", 0.188, 0.2958, 0.0399], ["O", "4a", 0.223, 0.2176, 0.6382]], "relaxed_in": "r²SCAN", "starting_structure": "a measured one from the Crystallography Open Database"}, "values": {"electronic_permittivity": 2.9, "refractive_index": 1.7, "principal_refractive_indices": [1.691, 1.707, 1.715], "birefringence": 0.024, "reflectance_below_the_gap": 0.068, "electronic_polarisability_Å3_per_formula_unit": 10.3, "electronic_permittivity_tensor": [[2.86, 0, 0], [0, 2.94, 0], [0, 0, 2.91]], "born_charges_e": [{"site": "Cu", "mean": 2.08, "tensor": [[1.92, -0.16, 0.47], [0.21, 2.35, 0.03], [0.75, 0.05, 1.97]]}, {"site": "H1", "mean": 0.5, "tensor": [[0.44, -0.18, -0.14], [-0.14, 0.58, 0.12], [-0.08, 0.13, 0.49]]}, {"site": "H2", "mean": 0.62, "tensor": [[0.96, 0.58, -0.12], [0.35, 0.55, -0.08], [-0.06, -0.09, 0.36]]}, {"site": "H3", "mean": 0.74, "tensor": [[0.65, -0.14, 0.55], [-0.18, 0.36, -0.27], [0.65, -0.22, 1.21]]}, {"site": "H4", "mean": 0.72, "tensor": [[0.98, 0.53, -0.06], [0.78, 0.9, -0.02], [-0.17, -0.1, 0.27]]}, {"site": "Se", "mean": 2.7, "tensor": [[2.27, 0.97, -0.02], [0.91, 2.59, -0.01], [-0.22, 0.31, 3.24]]}, {"site": "O1", "mean": -1.61, "tensor": [[-1.29, -0.23, -0.56], [0.27, -1.87, -0.53], [-0.15, -1.09, -1.67]]}, {"site": "O2", "mean": -1.67, "tensor": [[-1.11, -0.39, 0.33], [-0.26, -1.31, 0.48], [-0.04, 0.72, -2.59]]}, {"site": "O3", "mean": -1.15, "tensor": [[-1.29, 0.22, 0.24], [0.12, -0.99, -0.11], [0.15, -0.01, -1.18]]}, {"site": "O4", "mean": -1.34, "tensor": [[-1.25, -0.03, -0.28], [-0.16, -1.54, 0.14], [-0.42, 0.1, -1.22]]}, {"site": "O5", "mean": -1.6, "tensor": [[-2.28, 0.36, 0.05], [0.96, -1.62, -0.19], [0.26, -0.11, -0.9]]}]}, "measured": ["Measured: refractive index 1.732 (chalcomenite, at 589 nm)."], "ground_state": {"method": "r²SCAN", "program": "dft", "energy_above_hull_meV_per_atom": 0, "magnetic_order": "antiferromagnetic"}, "notes_on_the_results": {"notes": ["The remaining notes are on the crystal's structure and ground state.", "Without a U, the gap in r²SCAN of a compound with moments on an open d shell can be several times too narrow."]}, "run_times": {"this_property": ["HSE06 single point (44 atoms, 12 k-points, spin-polarised): 2.4 min on 16 vCPUs (Intel Xeon).", "HSE06 DFPT permittivity and Born charges with their ground state (44 atoms, 12 k-points, further k-points of its own for the field's response, spin-polarised): 17 min on 32 vCPUs (Intel Xeon).", "Together these used 9.5 vCPU-hours."]}}